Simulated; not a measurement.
{"formula": "CrSnSe2", "space_group": "P2_1/m", "property": "orbital make-up of the electronic states", "method": {"name": "r²SCAN+rVV10, with Löwdin's projections of the states", "program": "our DFT code", "known_error": "In our tests on 61 crystals, our DFT code and VASP agreed within 0.05 eV on a centre and 1 point on a share nine times in ten, but another choice of orbitals often changes a share by 10 to 60% of itself, and typically moves a centre by 0.1 eV, or by 0.3 for an early metal's d and 0.7 for a metal's p."}, "notes": ["Our DFT code projects the states on free atoms' orbitals, made orthogonal by Löwdin's method, and our own script averages over energy, so counts and shares are approximate.", "A shell's centre is the mean energy of the middle 80% of its filled states, over all its element's atoms, and its marks are the means around their 10% and 90% points. Its count includes its share of the bonds, so a formally empty shell has one too.", "Energies are from the Fermi level, and states are counted down to −17 eV. A shell may have gaps between its marks, so its centre is a mean and needn't be a level. Weight in a distant band can pull a mark far out, and the centre too.", "Densities of states are of both spins, and are converged to about 5%, except beside narrow peaks and in dips. Those at the Fermi level are averaged over about 0.1 eV, so beside a steep edge they take in its tail.", "The rest of the states lies in shells that aren't named, such as most elements' outer s, or in no orbital, as between the atoms. Most metals' empty p shells aren't projected on, so their neighbours' counts and shares take in part of that weight.", "These states are calculated without spin–orbit coupling, which would split Se 4p and Sn 5p.", "The remaining notes are on the crystal's structure and ground state.", "Without a U, r²SCAN+rVV10 can turn an insulating sulfide or selenide with moments into a metal, as r²SCAN did GaV₄S₈ in our tests, though most such metals had no gap in HSE06 either.", "r²SCAN+rVV10 can give a metal moments that are too large, or that the real one lacks, and can choose the wrong order."], "caution": "The crystal's structure or ground state is in some doubt; see the notes after the results.", "values": {"filled_shells": {"Cr 3d": {"electrons_per_atom": 4.8, "centre_eV": -2.26, "lower_mark_eV": -5.2, "upper_mark_eV": -0.8}, "Sn 5s": {"electrons_per_atom": 1.8, "centre_eV": -6.41, "lower_mark_eV": -8.6, "upper_mark_eV": -1.7}, "Sn 5p": {"electrons_per_atom": 2.1, "centre_eV": null, "lower_mark_eV": null, "upper_mark_eV": -0.6}, "Se 4p": {"electrons_per_atom": 4.5, "centre_eV": -3.12, "lower_mark_eV": -5.3, "upper_mark_eV": -0.9}}, "states_at_the_fermi_level_per_eV_per_atom": 0.33, "mean_states_per_eV_per_atom_in_ranges_from_the_fermi_level": {"−1.5 to 0 eV": 0.66, "−0.3 to 0 eV": 0.29, "0 to 0.3 eV": 0.25, "0 to 1.5 eV": 0.22}, "shares_at_the_fermi_level_percent": {"Se 4p": 53, "Sn 5p": 26, "Cr 3d": 11, "Sn 5s": 7, "the rest": 3}, "states_at_the_fermi_level_per_eV_per_atom_of_its_element": {"Cr 3d": 0.15, "Sn 5s": 0.092, "Sn 5p": 0.34, "Se 4p": 0.35}}, "structure": {"cell": {"a": 6.037, "b": 3.571, "c": 8.88, "beta": 102.88}, "sites": [["Cr", "2e", 0.2409, 0.25, 0.0016], ["Sn", "2e", 0.7416, 0.25, 0.4943], ["Se", "2e", 0.639, 0.25, 0.1594], ["Se", "2e", 0.856, 0.25, 0.8289]], "relaxed_in": "r²SCAN+rVV10", "starting_structure": "a calculated one from the Alexandria database"}, "ground_state": {"method": "r²SCAN+rVV10", "program": "our DFT code", "energy_above_hull_meV_per_atom": 75, "magnetic_order": "antiferromagnetic"}, "notes_on_the_results": {"notes": ["Part of Sn 5p lies far down, among the s bands, which pull its lower mark down to −8.5 eV, and can pull its centre too, which comes out at −2.88 eV, so neither is given as a value.", "Within 1.5 eV of the Fermi level the density of states, per eV and atom and averaged over about 0.1 eV, is highest (1.02) at −0.75 eV. Within 1.5 eV of the Fermi level it is lowest (0.13) at +0.50 eV.", "The remaining notes are on the crystal's structure and ground state.", "The crystal's relaxation began in space group P3m1 with 4 atoms in the primitive cell, and didn't keep that symmetry.", "The pattern of the opposed spins is in doubt, since the order that was lowest in rougher runs seems to lack a change of structure by which the ground state gained.", "Against the structure on which the magnetic orders were first compared, the lowest one's relaxation strains the crystal by up to 13.2% and shifts atoms by up to 0.82 Å."]}, "run_times": {"this_property": ["Our DFT code, r²SCAN+rVV10 single point with density of states (16 atoms, 160 k-points, 864-point k-mesh for the density of states, spin-polarised): 3.7 min on 16 vCPUs (Intel Xeon)."]}}